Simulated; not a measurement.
{"property": "how strain changes a hop's barrier", "host": "zircon-type ZrSiO4", "formula": "ZrSiO4", "defect": "an interstitial Pt", "symbol": "Pt_i", "method": "Plane-wave PAW DFT, in a supercell of 180 sites with one k-point away from Γ, Gaussian smearing of 0.01 eV and no symmetry, at 0 K and without vibrations, dispersion or spin–orbit coupling. The starts are the lowest form and the highest saddle of the lowest path for long-range travel that a search with elastic bands had found in r²SCAN, without strain and with an older build. r²SCAN relaxed the atoms to 0.005 eV/Å without strain, and to 0.01 at each strain of the series. The saddle, to twice those forces, came from a minimum-mode search that tested its curvature and order once but not its ends, and was mostly followed by relaxations across that mode and our own Newton steps along it. HSE06 and PBEsol each moved the atoms again, without strain. Each method has its own lattice and elastic constants, and its cutoff's middle is 570 eV in r²SCAN, 510 eV in HSE06 and 510 eV in PBEsol. Each relaxed cell was searched for lower electronic states. A strained one starts from the unstrained structure and magnetic order, so another form may come lower under strain. Dipoles come from the stress less the perfect supercell's, averaged over the defect's own symmetry.", "known_error": "This kind missed its check against measurements. The main methods missed five measured migration volumes, all small, by 93% of their mean size on average. Only one was in a host with a gap, germanium, where r²SCAN has the right sign but over twice the size. No saddle's anisotropy was checked. A migration volume can depend on the supercell's size, mostly in oxides and Ge. In r²SCAN a larger supercell changed 13 of 77 migration volumes by over 10% and 0.5 Å³, with a median of 19% among those. Ten of them were among the 32 in oxides, and two among the five in Ge.", "definitions": "Strain and stress are positive in tension. The conventional cell's a lies along x and its b in the plane of x and y, and tensors are listed as xx, yy, zz, yz, xz and xy. The elastic dipole is minus the formation energy's slope in the strain, with the atoms' chemical potentials fixed. The relaxation volume is that energy's slope in the pressure, where 1 Å³ is 6.24 meV/GPa. It's the crystal's change of volume at a fixed number of sites. An atom's listed neighbours are only its nearest, and may leave out bonds that are over about a tenth longer. The barrier is the saddle's energy over the lowest form's, which needn't lie beside it, and leaves out the defect's formation. The migration dipole is the saddle's less the mean over the lowest form's orientations, and a positive migration volume means that pressure raises the barrier. Under biaxial strain the crystal is a film on the named plane with a free face, and under uniaxial stress a bar along the named direction with free sides, both by linear elasticity. Slopes are for the printed orientation under each equivalent plane or direction. The series takes at each sign the one that lowers the energy most, as if the defect could turn, and does so for the form and the saddle separately, so it gives the easiest copy of this hop, which needn't be enough for long-range travel. The barrier's slopes hold only while a strain splits the lowest form's orientations by less than kT.", "notes": ["Another saddle on the path lay within 0.15 eV of this one, and could become the highest under strain.", "This charge needn't be the stable one at a given Fermi level.", "Without strain, one such path runs only along one line, or any equivalent one, and the search found none as low that spreads further."], "host_crystal": {"space_group": "I4_1/amd", "a_b_c_Å": {"r²SCAN": [6.623, 6.623, 5.988], "HSE06": [6.616, 6.616, 5.966], "PBEsol": [6.616, 6.616, 5.976]}, "volume_per_atom_Å3": {"r²SCAN": 10.94, "HSE06": 10.88, "PBEsol": 10.9}, "bulk_modulus_GPa": {"r²SCAN": 223, "HSE06": 223, "PBEsol": 217}, "elastic_constants_in_r²SCAN_GPa": {"C11": 417, "C12": 66, "C13": 154, "C33": 480, "C44": 110, "C66": 49}, "band_gap_eV": {"r²SCAN": 5.24, "HSE06": 6.49, "PBEsol": 4.7}, "gap_under_pressure_meV_per_GPa": {"r²SCAN": 27.6, "HSE06": 27.5, "PBEsol": 25.8}}, "lowest_form": {"charge": 0, "net_spin_μB": 0, "structure_in_r²SCAN": {"point_group_within_0.1_Å": "2", "in_words": "One Pt lies between the sites, with 2 O at 2.00 to 2.01 Å, 2 Si at 2.35 to 2.39 Å and 2 Zr at 2.76 to 2.79 Å. The host's other largest moves are O by 0.41 Å, O by 0.41 Å, O by 0.35 Å and O by 0.30 Å.", "nearest_atoms_Å": ["Pt 0.00 0.00 0.00", "O -1.97 -0.18 -0.28", "O 1.98 -0.18 0.29", "Si -1.61 -1.49 0.83", "Si 1.69 -1.49 -0.81", "O 0.55 -1.74 -1.98", "O -0.47 -1.74 2.01", "Zr -1.68 2.05 -0.76", "Zr 1.73 2.05 0.78"]}, "Bader_charges_and_volumes_in_r²SCAN": "Pt -0.27 e and 18.3 Å³; the perfect host's O -1.52 e and 13.3 Å³; the perfect host's Si +3.32 e and 2.8 Å³; the perfect host's Zr +2.77 e and 9.6 Å³", "elastic_dipole_eV": {"r²SCAN": [11.7, 21.4, 16.3, 0.0, -1.2, 0.0], "HSE06": [12.3, 21.4, 16.2, -0.5, -1.2, -0.2], "PBEsol": [10.5, 19.5, 15.3, 0.0, -1.0, 0.0]}, "relaxation_volume_Å3": {"r²SCAN": 11.9, "HSE06": 12.0, "PBEsol": 11.1}}, "saddle": {"charge": 0, "net_spin_μB": 0, "structure_in_r²SCAN": {"point_group_within_0.1_Å": "1", "in_words": "One Pt lies between the sites, with 1 O at 2.02 Å, 3 O at 2.23 to 2.41 Å, 1 Si at 2.38 Å, 1 Si at 2.59 Å and 2 Zr at 2.59 to 2.60 Å. One O has 1 Si at 1.69 Å, 1 Pt at 2.02 Å and 1 Zr at 2.24 Å, and lies 0.65 Å from a site of O, which in the perfect crystal has 3 neighbours at a mean 2.01 Å. The host's other largest moves are O by 0.37 Å.", "nearest_atoms_Å": ["O -0.03 -0.97 -0.28", "Pt 0.03 0.97 0.28", "Si 1.34 -0.44 -1.11", "O 1.62 1.91 1.53", "Zr -2.11 -0.50 0.40", "O 0.14 3.12 -0.59", "O -2.19 1.73 0.85", "Si 1.45 3.12 0.42", "Zr 1.38 -0.45 1.97"]}, "Bader_charges_and_volumes_in_r²SCAN": "Pt -0.10 e and 17.1 Å³; O -1.33 e and 11.4 Å³", "elastic_dipole_eV": {"r²SCAN": [19.6, 21.0, 17.0, 1.2, 0.0, 2.5], "HSE06": [19.0, 21.3, 16.5, 0.9, 0.1, 2.5], "PBEsol": [17.2, 18.9, 15.1, 0.2, 0.1, 2.4]}, "relaxation_volume_Å3": {"r²SCAN": 14.1, "HSE06": 13.9, "PBEsol": 12.9}}, "hop": {"largest_moves_between_its_ends": "Pt by (0.3, -0.3, 0.8) Å", "barrier_eV": {"r²SCAN": 0.76, "HSE06": 0.72, "PBEsol": 0.85}, "migration_dipole_eV": {"r²SCAN": [3.1, 4.4, 0.7, 1.2, 0.0, 2.5], "HSE06": [2.1, 4.4, 0.3, 0.9, 0.1, 2.5], "PBEsol": [2.3, 3.9, -0.2, 0.2, 0.1, 2.4]}, "migration_volume_Å3": {"r²SCAN": 2.2, "HSE06": 1.9, "PBEsol": 1.8}, "slopes_of_the_barrier": {"meV_per_%_of_biaxial_strain": {"(0 0 1)": {"r²SCAN": -71, "HSE06": -64, "PBEsol": -63}}, "meV_per_%_of_strain_under_uniaxial_stress": {"[1 0 0]": {"r²SCAN": -27, "HSE06": -18, "PBEsol": -21}, "[0 1 0]": {"r²SCAN": -41, "HSE06": -43, "PBEsol": -39}}}, "classical_rates_with_an_assumed_prefactor_of_1e13_per_s": {"at_400_°C": {"log10_of_hops_per_s": {"r²SCAN": 7.3, "HSE06": 7.6, "PBEsol": 6.6}, "factor_at_1_GPa_of_pressure": {"r²SCAN": 0.79, "HSE06": 0.81, "PBEsol": 0.83}, "range_of_the_methods_in_decades": 1.0}}}, "agreement_of_the_methods": "Each of the defect's volumes and slopes has 3 methods. Of the 6 that aren't close to zero, they agree on every sign, and their range is a median 10% of the largest size.", "series_in_r²SCAN": {"hydrostatic_pressure": {"volume_change_%": [-1.5, 0.0, 1.5], "pressure_GPa": [3.48, 0.0, -3.21], "lowest_form": {"change_in_formation_energy_meV": [249, 0, -248], "mean_distance_from_Pt_to_its_2_nearest_O_Å": [2.001, 2.004, 2.01]}, "saddle": {"change_in_formation_energy_meV": [296, 0, -293], "mean_distance_from_Pt_to_its_2_nearest_O_Å": [2.122, 2.125, 2.128]}, "barrier_eV": [0.803, 0.757, 0.712]}, "biaxial_strain_on_(0 0 1)": {"strain_%": [-2.0, -1.0, 0.0, 1.0, 2.0], "stress_GPa": [-8.51, -4.05, 0.0, 3.64, 6.89], "volume_change_per_unit_strain": 1.36, "lowest_form": {"change_in_formation_energy_meV": [465, 229, 0, -231, -467], "mean_distance_from_Pt_to_its_2_nearest_O_Å": [1.994, 1.999, 2.004, 2.013, 2.022]}, "saddle": {"change_in_formation_energy_meV": [584, 294, 0, -303, -619], "mean_distance_from_Pt_to_its_2_nearest_O_Å": [2.126, 2.126, 2.125, 2.117, 2.116]}, "barrier_eV": [0.876, 0.822, 0.757, 0.685, 0.605]}, "uniaxial_stress_along_[1 0 0]_unless_another_is_named": {"strain_%": [-1.0, 0.0, 1.0], "stress_GPa": [-3.81, 0.0, 3.53], "volume_change_per_unit_strain": 0.65, "lowest_form": {"direction": ["[1 0 0]", null, "[0 1 0]"], "change_in_formation_energy_meV": [57, 0, -159], "mean_distance_from_Pt_to_its_2_nearest_O_Å": [2.0, 2.004, 2.005]}, "saddle": {"direction": ["[1 0 0]", null, "[0 1 0]"], "change_in_formation_energy_meV": [135, 0, -165], "mean_distance_from_Pt_to_its_2_nearest_O_Å": [2.123, 2.125, 2.117]}, "barrier_eV": [0.834, 0.757, 0.75]}}, "run_times": ["r²SCAN relaxation and search for lower states of the perfect supercell, in the DFT code (180 atoms): 416 s on 8 vCPUs (AMD EPYC).", "r²SCAN relaxation and search for lower states, in the DFT code (181 atoms): 581 s on 8 vCPUs (AMD EPYC 9755).", "r²SCAN relaxations and searches for lower states under strain of the perfect supercell, in the DFT code, 4 runs (180 atoms): 612 to 976 s each on 8 vCPUs (AMD EPYC).", "r²SCAN relaxations and searches for lower states under strain, in the DFT code (181 atoms): 3,111 s on 8 vCPUs (AMD EPYC 9755).", "r²SCAN saddle search and search for lower states, in the DFT code (181 atoms): 1,266 s on 8 vCPUs (AMD EPYC 9755).", "r²SCAN saddle searches and searches for lower states under strain, in the DFT code (181 atoms): 4,669 s on 8 vCPUs (AMD EPYC 9755).", "HSE06 relaxation and search for lower states of the perfect supercell, in the DFT code (180 atoms): 40 s on one H100.", "HSE06 relaxation and search for lower states, in the DFT code (181 atoms): 43 s on one H100.", "HSE06 saddle search and search for lower states, in the DFT code (181 atoms): 72 s on one H100.", "PBEsol relaxation and search for lower states of the perfect supercell, in the DFT code (180 atoms): 130 s on 8 vCPUs (AMD EPYC).", "PBEsol relaxation and search for lower states, in the DFT code (181 atoms): 171 s on 8 vCPUs (AMD EPYC 9755).", "PBEsol saddle search and search for lower states, in the DFT code (181 atoms): 352 s on 8 vCPUs (AMD EPYC 9755)."]}